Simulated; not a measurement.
{"conductor": "RhAl (CsCl type)", "fault": "Rh-rich antiphase boundary on (1 0 0), with the vector 1/2[1 -1 1]", "series": ["Planar faults in RhAl (CsCl type)", "The transition-metal-rich antiphase boundary on (1 0 0), with the vector 1/2[1 -1 1], in CsCl type conductors"], "method_of_the_energies": "Plane-wave PAW DFT in our DFT code, at 0 K, without vibrations or spin–orbit coupling. The periodic cell has 26 atoms, and two faults about 20 Å apart, which an inversion makes alike. r²SCAN relaxed its atoms (to 0.015 eV/Å, on a coarser mesh, and without the program's test for saddles) and its third vector. The energies are single points on a mesh of 1,356 k-points in the whole zone, in 2 layers along the normal, with a Gaussian smearing of 0.15 eV extrapolated to none, and with the search for lower electronic states on. Those in PBEsol and RPBE are on r²SCAN's structures, scaled evenly to each method's own bulk volume. The plane waves fade out smoothly around 450 eV in r²SCAN, 450 eV in PBEsol and 450 eV in RPBE. The fault's energy is the excess over the perfect crystal, on the same k-points in the plane, so that much of their error cancels. This fault is off the crystal's composition, so its energy depends on the chemical potential of Al. It's given at that of elemental Al, the highest possible, at which the compound needn't be stable. It falls by 1.81 J/m² for each eV by which that potential is lower.", "method_of_the_resistance": "Landauer transmission at zero bias between two semi-infinite perfect crystals, from plane-wave PAW DFT in our DFT code, in r²SCAN, PBEsol and LAK (the meta-GGA of Lebeda, Aschebrock and Kümmel), all on one structure. The junction's potential comes from a slab of 34 atoms, with about 15 Å or more of each crystal, k-points that span 38 Å or more, a Gaussian smearing of 0.1 eV and no search for lower electronic states. The program then solved that slab again with Fermi–Dirac occupations at 300 K, on k-points that it chose for an error of 2% in the resistance (1156 inequivalent ones in r²SCAN, where the table of runs counts the first run's). Each crystal's potential comes from a bulk run of its own. The plane waves fade out smoothly around 450 eV in r²SCAN, 360 eV in PBEsol and 570 eV in LAK. The conductance per area, G, is averaged over the electrons' energies at 300 K, with the atoms at rest, and is summed over 1,811 inequivalent k-points in r²SCAN, which the program refined. With G₁ and G₂ the perfect crystals' ballistic conductances, the specific resistance is 1/G − (1/G₁ + 1/G₂)/2, a formula that takes the arriving electrons' directions to be randomised. 1 fΩ m² is 10⁻¹⁵ Ω m². The junction is one fault of the periodic cell, cut midway to the next on each side, and not relaxed again.", "structure_found_by": "The crystal above a plane was moved by the vector, which has a part along the normal, so that atomic layers are missing or doubled there. The plane's place was chosen to leave it Rh-rich. r²SCAN relaxed that from a shaken start, in its smallest repeat. So it's the sharp fault, with no search for a wider or rebuilt one.", "tests": "For four faults in Cu, Ru and NiAl, a cell about 1.5 times as long, on finer meshes, changed the energy by under 1% and the resistance by under 3%. On 15 ordered grain boundaries in 11 conductors, 25 Å of each crystal in the slab changed the resistance by at most 0.5%. As a second code, SIESTA with TBtrans repeated 21 of our smaller general boundaries and faults in PBEsol, on the same structures and by the same formula. Of those, 9 had guests, and all were drawn at random. Our DFT code's whole resistance differed from SIESTA's by a median 0.9%, and by at most 19%.", "lab_check": "We found no usable measurement of the resistance of a boundary or fault in such a compound. On elemental metals' clean boundaries this method missed its lab check, as in earlier studies, since real polycrystals resisted up to several times as much. These energies haven't been compared with measurements.", "geometry": {"r²SCAN_lattice_constants_A": [2.979, 2.979, 2.979], "further_slide_as_it_relaxed_A": 0.0, "Al_atoms_beyond_the_formula's_per_nm2": -11.3}, "energy_at_the_chemical_potential_of_elemental_Al_J_m2": {"r²SCAN": 4.501, "PBEsol": 4.354, "RPBE": 3.945}, "resistance": {"r²SCAN": {"specific_resistance_fOhm_m2": 5.34, "conductance_per_fOhm_m2": 0.1339, "perfect_crystal's_ballistic_conductance_per_fOhm_m2": 0.47, "percent_of_channels_reflected": 71.5, "program's_estimate_of_the_k_sum's_error_in_the_conductance_percent": 1.5}, "PBEsol": {"specific_resistance_fOhm_m2": 5.05, "conductance_per_fOhm_m2": 0.1403, "perfect_crystal's_ballistic_conductance_per_fOhm_m2": 0.481, "percent_of_channels_reflected": 70.8, "program's_estimate_of_the_k_sum's_error_in_the_conductance_percent": 1.5}, "LAK": {"specific_resistance_fOhm_m2": 5.83, "conductance_per_fOhm_m2": 0.1244, "perfect_crystal's_ballistic_conductance_per_fOhm_m2": 0.452, "percent_of_channels_reflected": 72.5, "program's_estimate_of_the_k_sum's_error_in_the_conductance_percent": 1.5}}, "its_range_across_methods_as_percent_of_their_mean": 14.4, "resistivity_that_one_such_fault_across_a_line_every_10_nm_would_add_uOhm_cm": {"r²SCAN": 53.4, "PBEsol": 50.5, "LAK": 58.3}, "copper_by_the_same_methods": {"of": "the mean of six asymmetric high-angle grain boundaries", "specific_resistance_fOhm_m2": {"r²SCAN": 0.185, "PBEsol": 0.184, "LAK": 0.19}, "this_one's_over_that": {"r²SCAN": 29, "PBEsol": 27, "LAK": 31}}, "the_fault": {"about": "In r²SCAN, against the perfect crystal with as many atoms, so that the excess volume and the changes in pairs include the change of composition. An atom is disturbed if its dozen or so nearest neighbours lie, as a root mean square, over 0.26 Å from their places on either side, where one of the wrong element counts as missing.", "repeat's_area_A2": 8.9, "excess_volume_A3_per_A2": 0.26, "disturbed_atoms_per_nm2": 45.1, "thickness_of_their_layer_A": 4.6, "change_in_pairs_within_2.78_A_per_nm2": {"Al–Al": 0.0, "Al–Rh": -45.1, "Rh–Rh": 0.0}, "shortest_distances_A": {"Al–Al": {"here": 2.98, "in_the_bulk": 2.98}, "Al–Rh": {"here": 2.5, "in_the_bulk": 2.58}, "Rh–Rh": {"here": 2.84, "in_the_bulk": 2.98}}, "roomiest_hole's_distance_to_its_atoms_A": {"here": 1.77, "in_the_bulk": 1.67}}, "structure": {"repeat_in_the_plane_A": [[2.9785, 0.0, 0.0], [0.0, 2.9785, 0.0]], "lower_crystal": {"fills_the_heights_below_A": -0.745, "vectors_A": [[-2.9785, 0.0, 0.0], [0.0, -2.9785, 0.0], [0.0, 0.0, 2.9785]], "atoms_A": [["Rh", 0.0, 0.0, 0.0], ["Al", -1.489, -1.489, 1.489]]}, "atoms_between_A": [["Rh", 0.0, 0.0, 0.0], ["Al", 1.489, 1.489, 1.493], ["Rh", 0.0, 0.0, 2.969], ["Al", 1.489, 1.49, 4.488], ["Rh", 0.0, 0.0, 5.927], ["Al", 1.489, 1.49, 7.506], ["Rh", 0.0, 0.001, 8.858], ["Rh", 1.491, 1.491, 10.76], ["Al", 0.001, 0.002, 12.113], ["Rh", 1.491, 1.492, 13.692], ["Al", 0.001, 0.002, 15.131], ["Rh", 1.49, 1.491, 16.649], ["Al", 0.002, 0.002, 18.127], ["Rh", 1.491, 1.491, 19.619]], "upper_crystal": {"fills_the_heights_above_A": 20.364, "vectors_A": [[-2.9785, 0.0, 0.0], [0.0, -2.9785, 0.0], [0.0, 0.0, 2.9785]], "atoms_A": [["Rh", 1.491, 1.491, 19.619], ["Al", 0.002, 0.001, 21.109]]}}, "run_times": ["r²SCAN relaxation of the bulk, in our DFT code, 2 runs (1 to 2 atoms): 5 to 7 s each on 16 vCPUs (AMD EPYC).", "r²SCAN relaxation of the faulted cell, in our DFT code (26 atoms): 13 s on one H200.", "r²SCAN single points of the grains' perfect crystals, in our DFT code, 2 runs (2 atoms): 8 to 18 s each on one H200.", "r²SCAN single point of the bicrystal, in our DFT code (26 atoms): 47 s on one H100.", "PBEsol relaxation of the bulk, in our DFT code (2 atoms): 8 s on one H200.", "PBEsol single point of the bicrystal, in our DFT code (26 atoms): 33 s on one H200.", "PBEsol single points of the grains' perfect crystals, in our DFT code (2 atoms): 15 s on one H200.", "RPBE relaxation of the bulk, in our DFT code (2 atoms): 7 s on one H200.", "RPBE single point of the bicrystal, in our DFT code (26 atoms): 31 s on one H200.", "RPBE single points of the grains' perfect crystals, in our DFT code (2 atoms): 12 s on one H200.", "r²SCAN single point of elemental Al, in our DFT code (1 atoms): 7 s on one H200.", "PBEsol relaxation of the bulk, in our DFT code (1 atoms): 5 s on 16 vCPUs (AMD EPYC).", "PBEsol single point of elemental Al, in our DFT code (1 atoms): 6 s on 16 vCPUs (AMD EPYC).", "RPBE relaxation of the bulk, in our DFT code (1 atoms): 6 s on 16 vCPUs (AMD EPYC).", "RPBE single point of elemental Al, in our DFT code (1 atoms): 6 s on 16 vCPUs (AMD EPYC).", "r²SCAN transmission in our DFT code (34 atoms): 106 s on one H200.", "PBEsol transmission in our DFT code (34 atoms): 84 s on one H200.", "LAK transmission in our DFT code (34 atoms): 144 s on one H200."]}